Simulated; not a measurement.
{"formula": "MgAl2TiO6", "space_group": "R3", "property": "point defect", "of": {"defect": "interstitial H"}, "method": {"name": "HSE06 supercell at one k-point, with the atoms held where r²SCAN left them after a search in PBEsol, and corrected for its size", "program": "VASP 6.6.1, with our DFT code for the band gap and the permittivities, and pydefect 0.10.1 for the correction", "known_error": "Hydrogen's levels were 0.09 eV from measured ones on average in eight semiconductors, though in wide gaps it came out deep where a shallow state is also seen."}, "notes": ["Charges from +1 to −1 were calculated, in a supercell of 80 atoms whose images lie 9.8 Å apart. There, at one mean-value k-point, away from Γ, VASP relaxed twelve defect structures with PBEsol, and then, with r²SCAN, the best at each charge that the defect held. A relaxation stops, often at its first step in the second functional, once it is predicted to gain under 4 meV more in the first or 8 meV in the second, and that gain is counted. One that runs out of steps may have up to 50 meV left. The size correction (after Kumagai and Oba) uses a static permittivity of 13.8 to 15.0 by axis.", "Only its likeliest places were calculated, so a lower one may have been missed. Only the nearest neighbours are listed, so longer bonds may be left out.", "In such a compound of Ti, HSE06's gap may be too wide as well as too narrow, and the levels' depths err with it.", "The remaining notes are on the crystal's structure and ground state.", "In a wide-gap oxide of Ti, V, Nb, Ta, Mo or W, the gap in r²SCAN is typically 0 to 15% below the measured edge of absorption, by our tests."], "caution": "Some of these results are doubtful; see the notes after them.", "values": {"host_band_gap_eV": 5.24, "stable_charges": [1, -1], "transition_levels": [{"charges": "+1/-1", "above_valence_band_eV": 4.28, "below_conduction_band_eV": 0.96}]}, "structure": {"cell": {"a": 4.918, "c": 13.263}, "sites": [["Mg", "3a", 0, 0, 0], ["Al", "3a", 0, 0, 0.2132], ["Al", "3a", 0, 0, 0.7088], ["Ti", "3a", 0, 0, 0.5036], ["O", "9b", 0.03, 0.3474, 0.7814], ["O", "9b", 0.0552, 0.7004, 0.2782]], "relaxed_in": "r²SCAN", "starting_structure": "a calculated one from the Alexandria database"}, "ground_state": {"method": "r²SCAN", "program": "our DFT code", "energy_above_hull_meV_per_atom": 46, "magnetic_order": "none"}, "notes_on_the_results": {"notes": ["VASP then ran HSE06 on three of the defect's structures and on the perfect cell, with the atoms held. Those are the states that were stable in r²SCAN or might become so, and the hybrid hasn't tested any other charge. The valence-band top is the perfect cell's highest level, moved by r²SCAN's step from its k-point to the true top, and the gap of 5.2 eV is HSE06's by our DFT code.", "As the Fermi level rises through the gap, the defect's charge goes from +1 to −1. (+1/−1) lies 4.28 eV above the valence-band top and 0.96 eV below the conduction-band bottom. It takes more than one electron at once (negative U), and there the charge 0 lies 0.15 eV higher.", "Counting from the valence-band top, the study from r²SCAN's energies, in the same gap, has (+1/−1) at 4.26 eV.", "At a charge of +1, it has 1 O at 0.98 Å. At a charge of −1, it has 1 Ti at 1.58 Å.", "At a charge of 0, HSE06 leaves a force of 1.3 eV/Å, net of any in the perfect cell, on an atom of a localised state that misses being stable by 0.15 eV, so that state might gain up to some tenths of an eV by relaxing."]}, "run_times": {"this_property": ["Our DFT code, r²SCAN single point (10 atoms, 100 k-points): 6 s on 4 vCPUs (Intel Xeon).", "Our DFT code, HSE06 single point with band energies (10 atoms, 4×4×4 k-mesh, bands at 2 k-points): 18 s on 16 vCPUs (Intel Xeon).", "Our DFT code, r²SCAN single point with band energies (10 atoms, 6×6×6 k-mesh, bands at 4 k-points): 11 s on 4 vCPUs (Intel Xeon).", "Our DFT code, r²SCAN DFPT Γ-point phonons, permittivity and Born charges with their ground state (10 atoms, 100 k-points, further k-points of its own for the field's response): 15 s on 16 vCPUs (Intel Xeon).", "pydefect, finite-size charge corrections, 14 runs: 2 to 3 s each on 4 vCPUs (AMD EPYC), summing to 33 s.", "Its runs, timed or not, include those on the perfect crystal, and the semilocal search for the defect's structures."]}}